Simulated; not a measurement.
{"material": "β-Al₁.₂₅In₀.₂₅Ga₀.₅O₃/β-Al₀.₂₅Ga₁.₇₅O₃ on β-Al₁.₂₅In₀.₂₅Ga₀.₅O₃(001)", "family": "junctions of β-Ga₂O₃'s alloys", "design": {"substrate": "beta-Al1.25In0.25Ga0.5O3", "face": "001", "first": "beta-Al1.25In0.25Ga0.5O3", "second": "beta-Al0.25Ga1.75O3"}, "junction": "β-Al₁.₂₅In₀.₂₅Ga₀.₅O₃/β-Al₀.₂₅Ga₁.₇₅O₃ on β-Al₁.₂₅In₀.₂₅Ga₀.₅O₃(001)", "structure": "β-gallia", "substrate": "β-Al₁.₂₅In₀.₂₅Ga₀.₅O₃", "face": "(001)", "method": {"program": "dft", "version": "0.2.0 for most permittivities and relaxations of superlattices", "settings": "PAW at 520 eV. Each layer is relaxed in r²SCAN as a strained bulk crystal. Its band edges are those of a dielectric-dependent hybrid, which is PBE0 with its share of exact exchange set once to the inverse of the layer's electronic permittivity in r²SCAN. r²SCAN adds the shifts from a finer k-mesh and from spin–orbit coupling. The potentials at the atoms of an r²SCAN superlattice line up the two layers, whose middles are held while the interfaces relax, and the barriers are the mean of its two interfaces'."}, "check_against_measurements": {"summary": "The barrier for electrons was compared with 10 measured junctions of β-(Al,Ga)₂O₃ on β-Ga₂O₃ (Bhuiyan et al., 2020, 2021 and 2023; Wakabayashi et al., 2018), each a valence offset from photoemission plus measured gaps, with up to 52% Al, which was rounded to eighths. Its mean error was 0.07 eV in a value and 0.12 eV in a change between two junctions, but nine of the ten come from one laboratory and are uncertain by 0.15 to 0.2 eV, and four are on (100), which isn't offered here since its calculated value depends by up to 0.2 eV on where the alloy's cell is cut. The barrier for holes, on which the type of alignment rests, failed its check, and the face's effect, alloys with In or more Al, other substrates and the gaps are unchecked.", "properties": {"barrier for electrons": {"bar": "met", "least_change_taken_as_resolved": "0.2 eV"}}, "failed": {"barrier for holes": "an error in a change of 0.133 eV, against a bar of 0.06 and 0.125 for predicting no change"}}, "warnings": "An alloy is one small ordered cell, the interfaces are undoped, and the atoms don't vibrate. Whether a layer could be grown, or would relax its strain, separate or take another structure, is untested.", "definitions": "The barrier for electrons is the second layer's conduction edge less the first's, and that for holes is the first's valence edge less the second's. Of the four methods, the last is the result, and the only one that the check against measurements speaks of. The substrate only sets the lattice in the plane. Strain is positive under tension, against a lattice that in an alloy is interpolated linearly between calculated ones.", "barriers_from_the_first_layer_into_the_second_eV": {"r²SCAN": {"electrons": -0.435, "holes": 0.05}, "HSE06": {"electrons": -0.365, "holes": 0.024}, "dielectric-dependent hybrid": {"electrons": -0.468, "holes": -0.182}, "that hybrid with spin–orbit coupling": {"electrons": -0.468, "holes": -0.182}}, "calculated_alignment": "straddling (type I)", "layers": [{"material": "β-Al₁.₂₅In₀.₂₅Ga₀.₅O₃", "is_an_ordered_model_of_an_alloy": true, "strains_along_the_cell_vectors_in_the_plane_percent": [0.0, 0.0], "principal_strains_in_the_plane_percent": [0.0, 0.0], "strain_along_the_growth_percent": 0.24, "mean_bonds_A": {"In–O": 2.127, "Al–O": 1.951, "Al–O in tetrahedra": 1.783, "Ga–O in tetrahedra": 1.837}, "electronic_permittivity_r2scan": 3.31, "share_of_exact_exchange": 0.302, "orbitals_of_the_edges_r2scan": {"valence": {"O 2p": 0.978, "Al 3p": 0.013}, "conduction": {"O 2s": 0.277, "O 2p": 0.115, "In 5s": 0.178, "In 5p": 0.007, "Al 3s": 0.153, "Al 3p": 0.015, "Ga 4s": 0.251}}, "gap_eV": {"r²SCAN": 3.63, "HSE06": 4.727, "dielectric-dependent hybrid": 5.996, "that hybrid with spin–orbit coupling": 5.997}, "structure_before_relaxing_A": {"symbols": ["O", "O", "O", "O", "O", "O", "O", "O", "O", "O", "O", "O", "In", "Al", "Al", "Al", "Al", "Ga", "Al", "Ga"], "cell": [[12.157, 0.0, 0.0], [0.0, 3.005, 0.0], [-1.338045, 0.0, 5.584952]], "positions": [[1.85872, 0.0, 0.614345], [7.93722, 1.5025, 0.614345], [5.685994, 0.0, 1.435333], [11.764494, 1.5025, 1.435333], [9.469113, 0.0, 2.440624], [3.390613, 1.5025, 2.440624], [1.349842, 0.0, 3.144328], [7.428342, 1.5025, 3.144328], [5.132961, 0.0, 4.149619], [-0.945539, 1.5025, 4.149619], [8.960235, 0.0, 4.970607], [2.881735, 1.5025, 4.970607], [7.603474, 0.0, 1.753675], [1.524974, 1.5025, 1.753675], [3.215481, 0.0, 3.831277], [9.293981, 1.5025, 3.831277], [10.788571, 0.0, 1.144915], [4.710071, 1.5025, 1.144915], [0.030384, 0.0, 4.440037], [6.108884, 1.5025, 4.440037]]}, "structure_after_relaxing_A": {"symbols": ["O", "O", "O", "O", "O", "O", "O", "O", "O", "O", "O", "O", "In", "Al", "Al", "Al", "Al", "Ga", "Al", "Ga"], "cell": [[12.157, 0.0, 0.0], [0.0, 3.005, 0.0], [-1.33636, 0.0, 5.598608]], "positions": [[1.781895, 0.0, 0.632279], [8.02589, 1.5025, 0.440901], [5.528732, -0.0, 1.351155], [11.791018, 1.5025, 1.472352], [9.675815, -0.0, 2.553609], [3.253768, 1.5025, 2.416206], [1.29889, -0.0, 3.162443], [7.54991, 1.5025, 3.334275], [4.990582, 0.0, 4.053315], [-0.838173, 1.5025, 4.232874], [9.197922, 0.0, 5.073913], [2.820549, 1.5025, 4.861966], [7.615483, -0.0, 1.792158], [1.451341, 1.5025, 1.772795], [3.123302, 0.0, 3.749838], [9.462925, 1.5025, 3.955941], [10.890928, 0.0, 1.213238], [4.523482, 1.5025, 1.050458], [0.057184, 0.0, 4.491471], [6.00496, 1.5025, 4.37489]]}}, {"material": "β-Al₀.₂₅Ga₁.₇₅O₃", "is_an_ordered_model_of_an_alloy": true, "strains_along_the_cell_vectors_in_the_plane_percent": [-0.34, -0.6], "principal_strains_in_the_plane_percent": [-0.6, -0.34], "strain_along_the_growth_percent": 0.25, "mean_bonds_A": {"Al–O": 1.939, "Ga–O": 1.99, "Ga–O in tetrahedra": 1.841}, "electronic_permittivity_r2scan": 3.66, "share_of_exact_exchange": 0.273, "orbitals_of_the_edges_r2scan": {"valence": {"O 2p": 0.985, "Ga 4p": 0.005, "Ga 3d": 0.007}, "conduction": {"O 2s": 0.315, "O 2p": 0.026, "Al 3s": 0.039, "Ga 4s": 0.605, "Ga 4p": 0.014}}, "gap_eV": {"r²SCAN": 3.246, "HSE06": 4.386, "dielectric-dependent hybrid": 5.346, "that hybrid with spin–orbit coupling": 5.346}, "structure_before_relaxing_A": {"symbols": ["O", "O", "O", "O", "O", "O", "O", "O", "O", "O", "O", "O", "Al", "Ga", "Ga", "Ga", "Ga", "Ga", "Ga", "Ga"], "cell": [[12.157, 0.0, 0.0], [0.0, 3.005, 0.0], [-1.38772, 0.0, 5.632806]], "positions": [[1.853256, 0.0, 0.619609], [7.931756, 1.5025, 0.619609], [5.673228, 0.0, 1.447631], [11.751728, 1.5025, 1.447631], [9.447405, 0.0, 2.461536], [3.368905, 1.5025, 2.461536], [1.321874, 0.0, 3.17127], [7.400374, 1.5025, 3.17127], [5.096052, 0.0, 4.185175], [-0.982448, 1.5025, 4.185175], [8.916024, 0.0, 5.013198], [2.837524, 1.5025, 5.013198], [7.587876, 0.0, 1.768701], [1.509376, 1.5025, 1.768701], [3.181404, 0.0, 3.864105], [9.259904, 1.5025, 3.864105], [10.778387, 0.0, 1.154725], [4.699887, 1.5025, 1.154725], [-0.009108, 0.0, 4.478081], [6.069392, 1.5025, 4.478081]]}, "structure_after_relaxing_A": {"symbols": ["O", "O", "O", "O", "O", "O", "O", "O", "O", "O", "O", "O", "Al", "Ga", "Ga", "Ga", "Ga", "Ga", "Ga", "Ga"], "cell": [[12.157, 0.0, 0.0], [0.0, 3.005, 0.0], [-1.388609, 0.0, 5.631041]], "positions": [[1.852115, 0.0, 0.608666], [7.902076, 1.5025, 0.671369], [5.743194, 0.0, 1.457314], [11.741667, 1.5025, 1.431966], [9.389537, 0.0, 2.425273], [3.388046, 1.5025, 2.46307], [1.328096, 0.0, 3.169959], [7.385489, 1.5025, 3.127193], [5.115815, 0.0, 4.204905], [-1.009214, 1.5025, 4.174264], [8.869285, 0.0, 4.998574], [2.849429, 1.5025, 5.034561], [7.569511, 0.0, 1.781442], [1.497449, 1.5025, 1.771326], [3.220107, 0.0, 3.869691], [9.251934, 1.5025, 3.83229], [10.736374, 0.0, 1.137091], [4.732905, 1.5025, 1.169628], [-0.000876, 0.0, 4.471946], [6.120974, 1.5025, 4.50988]]}}], "superlattice": {"thicknesses_A": {"β-Al₀.₂₅Ga₁.₇₅O₃": 14.1, "β-Al₁.₂₅In₀.₂₅Ga₀.₅O₃": 14.0}, "atoms_held": [1, 4, 7, 10, 13, 16, 19, 21, 23, 25, 26, 28, 31, 34, 37, 39, 41, 44, 46, 48, 51, 53, 54, 56, 58, 60, 63, 66, 69, 72, 75, 78, 80, 82, 85, 88, 91, 93, 95, 98], "structure_before_relaxing_A": {"symbols": ["O", "O", "O", "O", "O", "O", "O", "O", "O", "O", "O", "O", "O", "O", "O", "O", "O", "O", "O", "O", "O", "O", "O", "O", "O", "O", "O", "O", "O", "O", "Al", "Al", "Al", "Ga", "Ga", "Ga", "Ga", "Ga", "Ga", "Ga", "Ga", "Ga", "Ga", "Ga", "Ga", "Ga", "Ga", "Ga", "Ga", "Ga", "O", "O", "O", "O", "O", "O", "O", "O", "O", "O", "O", "O", "O", "O", "O", "O", "O", "O", "O", "O", "O", "O", "O", "O", "O", "O", "O", "O", "O", "O", "In", "In", "Al", "Al", "Al", "Al", "Al", "Al", "Al", "Al", "Al", "Al", "Ga", "Ga", "Al", "Al", "Al", "Ga", "Ga", "Ga"], "cell": [[12.157, 0.0, 0.0], [0.0, 3.005, 0.0], [5.344578, 0.0, 28.074122]], "positions": [[1.852115, 0.0, 0.608666], [12.620506, 0.0, 6.239707], [11.231897, 0.0, 11.870748], [7.902076, 1.5025, 0.671369], [6.513467, 1.5025, 6.30241], [5.124858, 1.5025, 11.933451], [5.743194, 0.0, 1.457314], [4.354585, 0.0, 7.088355], [2.965976, 0.0, 12.719396], [11.741667, 1.5025, 1.431966], [10.353058, 1.5025, 7.063007], [8.964449, 1.5025, 12.694048], [9.389537, 0.0, 2.425273], [8.000928, 0.0, 8.056314], [6.612319, 0.0, 13.687355], [3.388046, 1.5025, 2.46307], [1.999437, 1.5025, 8.094111], [12.767828, 1.5025, 13.725152], [1.328096, 0.0, 3.169959], [12.096487, 0.0, 8.801], [7.385489, 1.5025, 3.127193], [5.99688, 1.5025, 8.758234], [5.115815, 0.0, 4.204905], [3.727206, 0.0, 9.835946], [11.147786, 1.5025, 4.174264], [9.759177, 1.5025, 9.805305], [8.869285, 0.0, 4.998574], [7.480676, 0.0, 10.629615], [2.849429, 1.5025, 5.034561], [13.61782, 1.5025, 10.665602], [7.569511, 0.0, 1.781442], [6.180902, 0.0, 7.412483], [4.792293, 0.0, 13.043524], [1.497449, 1.5025, 1.771326], [12.26584, 1.5025, 7.402367], [10.877231, 1.5025, 13.033408], [3.220107, 0.0, 3.869691], [1.831498, 0.0, 9.500732], [9.251934, 1.5025, 3.83229], [7.863325, 1.5025, 9.463331], [10.736374, 0.0, 1.137091], [9.347765, 0.0, 6.768132], [7.959156, 0.0, 12.399173], [4.732905, 1.5025, 1.169628], [3.344296, 1.5025, 6.800669], [14.112687, 1.5025, 12.43171], [12.156124, 0.0, 4.471946], [10.767515, 0.0, 10.102987], [6.120974, 1.5025, 4.50988], [4.732365, 1.5025, 10.140921], [9.799192, 0.0, 17.509186], [8.462832, 0.0, 23.107794], [3.886187, 1.5025, 17.317808], [14.706827, 1.5025, 22.916416], [13.546029, 0.0, 18.228062], [12.209669, 0.0, 23.82667], [7.651315, 1.5025, 18.349259], [6.314955, 1.5025, 23.947867], [5.536112, 0.0, 19.430516], [16.356752, 0.0, 25.029124], [11.271065, 1.5025, 19.293113], [9.934705, 1.5025, 24.891721], [10.652547, 0.0, 14.440742], [9.316187, 0.0, 20.03935], [7.979827, 0.0, 25.637958], [4.746567, 1.5025, 14.612574], [15.567207, 1.5025, 20.211182], [14.230847, 1.5025, 25.80979], [14.344239, 0.0, 15.331614], [13.007879, 0.0, 20.930222], [11.671519, 0.0, 26.52883], [8.515484, 1.5025, 15.511173], [7.179124, 1.5025, 21.109781], [5.842764, 1.5025, 26.708389], [6.394579, 0.0, 16.352212], [5.058219, 0.0, 21.95082], [15.878859, 0.0, 27.549428], [12.174206, 1.5025, 16.140265], [10.837846, 1.5025, 21.738873], [9.501486, 1.5025, 27.337481], [15.63278, 0.0, 18.669065], [14.29642, 0.0, 24.267673], [9.468638, 1.5025, 18.649702], [8.132278, 1.5025, 24.24831], [12.476959, 0.0, 15.028137], [11.140599, 0.0, 20.626745], [9.804239, 0.0, 26.225353], [6.659582, 1.5025, 15.23424], [5.323222, 1.5025, 20.832848], [16.143862, 1.5025, 26.431456], [6.751225, 0.0, 18.090145], [5.414865, 0.0, 23.688753], [12.540779, 1.5025, 17.927365], [11.204419, 1.5025, 23.525973], [9.410841, 0.0, 15.76977], [8.074481, 0.0, 21.368378], [6.738121, 0.0, 26.966986], [3.201617, 1.5025, 15.653189], [14.022257, 1.5025, 21.251797], [12.685897, 1.5025, 26.850405]]}, "structure_after_relaxing_A": {"symbols": ["O", "O", "O", "O", "O", "O", "O", "O", "O", "O", "O", "O", "O", "O", "O", "O", "O", "O", "O", "O", "O", "O", "O", "O", "O", "O", "O", "O", "O", "O", "Al", "Al", "Al", "Ga", "Ga", "Ga", "Ga", "Ga", "Ga", "Ga", "Ga", "Ga", "Ga", "Ga", "Ga", "Ga", "Ga", "Ga", "Ga", "Ga", "O", "O", "O", "O", "O", "O", "O", "O", "O", "O", "O", "O", "O", "O", "O", "O", "O", "O", "O", "O", "O", "O", "O", "O", "O", "O", "O", "O", "O", "O", "In", "In", "Al", "Al", "Al", "Al", "Al", "Al", "Al", "Al", "Al", "Al", "Ga", "Ga", "Al", "Al", "Al", "Ga", "Ga", "Ga"], "cell": [[12.157, 0.0, 0.0], [0.0, 3.005, 0.0], [5.344578, 0.0, 28.074122]], "positions": [[1.834962, 0.0, 0.561191], [12.620506, 0.0, 6.239707], [11.213857, -0.0, 11.887225], [7.857963, 1.5025, 0.667469], [6.513467, 1.5025, 6.30241], [5.174825, 1.5025, 11.956853], [5.721565, 0.0, 1.423034], [4.354585, 0.0, 7.088355], [3.007415, -0.0, 12.752678], [11.754535, 1.5025, 1.501501], [10.353058, 1.5025, 7.063007], [8.953178, 1.5025, 12.685623], [9.378038, 0.0, 2.413702], [8.000928, 0.0, 8.056314], [6.667602, -0.0, 13.791808], [3.386228, 1.5025, 2.437727], [1.999437, 1.5025, 8.094111], [12.752831, 1.5025, 13.72749], [1.336853, -0.0, 3.171384], [12.096487, 0.0, 8.801], [7.377918, 1.5025, 3.123264], [5.99688, 1.5025, 8.758234], [5.115518, 0.0, 4.196132], [3.727206, 0.0, 9.835946], [11.140425, 1.5025, 4.190567], [9.759177, 1.5025, 9.805305], [8.869285, 0.0, 4.998574], [7.477246, -0.0, 10.638583], [2.849429, 1.5025, 5.034561], [13.633742, 1.5025, 10.680575], [7.546752, -0.0, 1.788215], [6.180902, 0.0, 7.412483], [4.865251, -0.0, 13.090155], [1.509891, 1.5025, 1.748322], [12.26584, 1.5025, 7.402367], [10.846742, 1.5025, 13.05047], [3.21479, 0.0, 3.863305], [1.831498, 0.0, 9.500732], [9.25152, 1.5025, 3.830867], [7.863325, 1.5025, 9.463331], [10.767568, -0.0, 1.165402], [9.347765, 0.0, 6.768132], [7.942351, -0.0, 12.419054], [4.707242, 1.5025, 1.119027], [3.344296, 1.5025, 6.800669], [14.128731, 1.5025, 12.447518], [12.156124, 0.0, 4.471946], [10.765131, -0.0, 10.112898], [6.120974, 1.5025, 4.50988], [4.740312, 1.5025, 10.158712], [9.769089, 0.0, 17.487889], [8.462832, 0.0, 23.107794], [3.923093, 1.5025, 17.309623], [14.706827, 1.5025, 22.916416], [13.546029, 0.0, 18.228062], [12.200072, 0.0, 23.813814], [7.651315, 1.5025, 18.349259], [6.321851, 1.5025, 23.964863], [5.536112, 0.0, 19.430516], [16.338953, 0.0, 24.997103], [11.271065, 1.5025, 19.293113], [9.955542, 1.5025, 24.917394], [10.69086, -0.0, 14.482244], [9.316187, 0.0, 20.03935], [8.010167, -0.0, 25.66064], [4.711784, 1.5025, 14.441764], [15.567207, 1.5025, 20.211182], [14.211533, 1.5025, 25.825992], [14.386138, -0.0, 15.38618], [13.007879, 0.0, 20.930222], [11.74075, -0.0, 26.566979], [8.462451, 1.5025, 15.439456], [7.179124, 1.5025, 21.109781], [5.813134, 1.5025, 26.692597], [6.350389, 0.0, 16.327137], [5.058219, 0.0, 21.95082], [15.800371, 0.0, 27.444732], [12.197426, 1.5025, 16.150678], [10.837846, 1.5025, 21.738873], [9.609082, 1.5025, 27.404408], [15.63278, 0.0, 18.669065], [14.257978, -0.0, 24.272323], [9.468638, 1.5025, 18.649702], [8.154357, 1.5025, 24.26174], [12.54024, -0.0, 15.060304], [11.140599, 0.0, 20.626745], [9.860579, -0.0, 26.277503], [6.569507, 1.5025, 15.186243], [5.323222, 1.5025, 20.832848], [16.121274, 1.5025, 26.361317], [6.740868, 0.0, 18.074793], [5.414865, 0.0, 23.688753], [12.549144, 1.5025, 17.931718], [11.204419, 1.5025, 23.525973], [9.371502, 0.0, 15.745646], [8.074481, 0.0, 21.368378], [6.723669, 0.0, 26.928596], [3.265859, 1.5025, 15.620514], [14.022257, 1.5025, 21.251797], [12.731394, 1.5025, 26.980084]]}}, "run_times": ["r²SCAN relaxation of a strained layer in the DFT code, 2 runs (20 atoms): 47 to 103 s each on 16 vCPUs (AMD EPYC, Intel Xeon).", "r²SCAN bands and permittivity of a strained layer in the DFT code, 2 runs (20 atoms): 82 to 175 s each on 16 vCPUs (AMD EPYC, Intel Xeon).", "r²SCAN, HSE06, dielectric-dependent hybrid and spin–orbit levels of a strained layer in the DFT code, 2 runs (20 atoms): 139 to 163 s each on 16 vCPUs (AMD EPYC, Intel Xeon).", "r²SCAN relaxation of the superlattice (100 atoms): 61 s on 16 vCPUs (AMD EPYC)."]}